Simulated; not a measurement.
{"formula": "Sr2UNpO6", "space_group": "P2_1/c", "property": "Bader charges", "method": {"name": "r²SCAN+U (U = 1 eV on uranium and 1 eV on Np), with Bader's analysis of the density", "program": "our DFT code", "known_error": "In our tests on over 100 crystals, our DFT code's and VASP's mean charges of an element differed by 0.01 e in the median, and by about 0.3 e at most, in perchlorates, where our DFT code's match a calculation with all the electrons."}, "notes": ["A Bader charge is not an oxidation state: in a salt it's usually smaller, and in an alloy it also counts how the atoms share the space.", "Our own script averages the atoms' charges, and gives any maximum of the density on a bond between two like atoms of a non-metal or metalloid to those atoms.", "The values leave out spin–orbit coupling.", "The remaining notes are on the crystal's structure and ground state.", "The ground state's moments on uranium and neptunium are the spins alone, without the orbital moments that spin–orbit coupling brings. The real moments on uranium and neptunium, and their order, may be quite different, or they may vanish.", "In our tests on UO₂, CeO₂ and CeF₃, the gap in r²SCAN+U was about 1 to 3 eV too narrow (against the measured gaps in Chen and Kaltsoyannis, J. Phys. Chem. C 126, 11426, 2022; Lukens et al., Chemical Science, 2023; and Itoh et al., Journal of Luminescence, 2009).", "With spin–orbit coupling a gap in r²SCAN+U is usually too narrow, so it needn't be nearer the real one than the gap without.", "r²SCAN+U can choose the wrong magnetic order, or give one to a crystal that really has none."], "values": {"mean_charges_e": {"Sr": 1.6, "U": 2.53, "Np": 2.47, "O": -1.37}, "mean_basin_volumes_Å3": {"Sr": 17.2, "U": 17.0, "Np": 16.5, "O": 15.4}}, "structure": {"cell": {"a": 6.022, "b": 6.171, "c": 10.548, "beta": 125.12}, "sites": [["Sr", "4e", 0.2373, 0.046, 0.7511], ["U", "2a", 0, 0, 0], ["Np", "2d", 0.5, 0, 0.5], ["O", "4e", 0.1425, 0.2032, 0.4396], ["O", "4e", 0.2405, 0.7021, 0.4411], ["O", "4e", 0.3589, 0.0443, 0.251]], "relaxed_in": "r²SCAN+U (U = 1 eV on uranium and 1 eV on Np)", "starting_structure": "a calculated one from the Alexandria database"}, "ground_state": {"method": "r²SCAN+U", "program": "our DFT code", "energy_above_hull_meV_per_atom": 15, "magnetic_order": "ferromagnetic"}, "run_times": {"this_property": ["Our DFT code, r²SCAN+U single point with Bader charges (20 atoms, 144 k-points, spin-polarised): 1.8 min on 16 vCPUs (Intel Xeon)."]}}